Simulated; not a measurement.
{"formula": "Ba2Mg5Sn3", "space_group": "Ibam", "property": "plasma frequency and Fermi velocity", "method": {"name": "r²SCAN", "program": "The DFT code and BoltzTraP2 26.3.1", "known_error": "In our tests on 28 metals, its plasma frequencies missed the measured ones by 13% in the median and were mostly too high, most of all in the magnets Fe and FeSn, at 1.7 and 2.6 times the measured."}, "notes": ["BoltzTraP2 interpolated the bands from 4508 irreducible k-points. The sums over the Fermi surface are at 300 K, without spin–orbit coupling. The plasma frequency is Drude's, unscreened. All electrons are taken to have one mean free path λ, which isn't calculated. Correlations that make electrons heavier are left out."], "structure": {"cell": {"a": 12.426, "b": 13.946, "c": 6.868}, "sites": [["Ba", "8j", 0.2408, 0.3766, 0], ["Mg", "4a", 0, 0, 0.25], ["Mg", "8g", 0, 0.2351, 0.25], ["Mg", "8j", 0.1285, 0.6241, 0], ["Sn", "4b", 0.5, 0, 0.25], ["Sn", "8j", 0.1412, 0.122, 0]], "relaxed_in": "r²SCAN", "starting_structure": "a calculated one from the Alexandria database"}, "values": {"plasma_frequency_eV": 2.2, "rms_fermi_velocity_1e5_m_per_s": 4.57, "resistivity_times_mean_free_path_1e-16_ohm_m2": 51.3, "lowest_plasma_frequency_eV": 1.53, "highest_plasma_frequency_eV": 2.88, "resistivity_times_mean_free_path_along_best_axis_1e-16_ohm_m2": 34.9, "resistivity_times_mean_free_path_along_worst_axis_1e-16_ohm_m2": 80.8}, "ground_state": {"method": "r²SCAN", "program": "dft", "energy_above_hull_meV_per_atom": 41, "magnetic_order": "none"}, "notes_on_the_results": {"notes": ["The plasma frequency is 2.88 eV along c, 1.96 along b and 1.53 along a, with a root mean square of 2.20. On their own k-mesh, these sums have 0.26 states per eV and atom at the Fermi level.", "The resistivity times λ is 34.9 × 10⁻¹⁶ Ω m² along c, 57.6 along b and 80.8 along a, with a harmonic mean of 51.3."]}, "run_times": {"this_property": ["r²SCAN single point with band energies, 13 runs (20 atoms, 96 k-points): from 15 s (bands at 31 k-points) to 2.8 min (bands at 1,503 k-points) on 16 vCPUs, summing to 15 min.", "BoltzTraP2, band interpolation and Boltzmann transport, 5 runs (20 atoms): from 2 s (4 bands, 31 irreducible k-points) to 10 s (5 bands, 1,408 irreducible k-points) on 4 vCPUs (AMD EPYC), summing to 22 s.", "BoltzTraP2, band interpolation and Boltzmann transport (20 atoms, 5 bands, 4,508 irreducible k-points): 76 s on 32 vCPUs (AMD EPYC).", "Together these used 4.7 vCPU-hours."]}}